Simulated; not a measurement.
{"formula": "Mg2NbN3", "space_group": "C2/m", "property": "effective masses", "method": {"name": "r²SCAN without spin–orbit coupling or phonons, as the bare bands' conductivity masses, averaged over each edge's carriers at 300 K", "program": "The DFT code and BoltzTraP2 26.3.1", "known_error": "In our tests against HSE06 with spin–orbit coupling, r²SCAN's mean masses were 8% off for the electrons of 12 semiconductors and 13% off for the holes of nine, which were mostly too light."}, "notes": ["A carrier's mass is the harmonic mean over directions.", "The distance to the next band is the least at one k-point, among the states within 0.1 eV of the edge.", "Coordinates of k are in the reciprocal axes of the conventional cell.", "The remaining notes are on the crystal's structure and ground state.", "The gap in r²SCAN is typically 20 to 30% too narrow, by our tests."], "structure": {"cell": {"a": 5.356, "b": 9.261, "c": 5.347, "beta": 109.67}, "sites": [["Mg", "2a", 0, 0, 0], ["Mg", "2d", 0, 0.5, 0.5], ["Mg", "4g", 0, 0.3368, 0], ["Nb", "4h", 0, 0.1682, 0.5], ["N", "4i", 0.2322, 0, 0.7388], ["N", "8j", 0.2484, 0.1738, 0.2666]], "relaxed_in": "r²SCAN", "starting_structure": "a calculated one from the Materials Project"}, "values": {"electron_mass_mₑ": 0.45, "electron_masses_by_direction_mₑ": {"at 3° from [10−1]": 1.3, "across that direction": 0.34}, "electron_density_of_states_mass_mₑ": 0.52, "effective_density_of_conduction_states_at_300_K_per_cm3": 9.4e+18, "conduction_bottom_at": "zone-boundary point k = (0, 1, 0)", "distance_to_the_next_conduction_band_eV": 1.06, "hole_mass_mₑ": 0.79, "hole_masses_by_direction_mₑ": {"along b": 0.59, "at 3° from a": 0.63, "at 3° from the normal to the ab plane": 1.8}, "hole_density_of_states_mass_mₑ": 1.3, "effective_density_of_valence_states_at_300_K_per_cm3": 3.9e+19, "valence_top_at": "Γ", "distance_to_the_next_valence_band_eV": 0.0}, "ground_state": {"method": "r²SCAN", "program": "dft", "energy_above_hull_meV_per_atom": 17, "magnetic_order": "none"}, "notes_on_the_results": {"notes": ["The remaining notes are on the crystal's structure and ground state.", "The crystal lies 17 meV per atom above another structure of this formula, one from the Materials Project in space group C2/c."]}, "run_times": {"this_property": ["r²SCAN single point with band energies, 5 runs (12 atoms, 80 k-points): from 7 s (bands at 150 k-points) to 9 s (bands at 320 k-points) on 16 vCPUs (AMD EPYC), summing to 41 s.", "BoltzTraP2, band interpolation and Boltzmann transport (12 atoms, 4 bands, 662 irreducible k-points): 12 s on 4 vCPUs (AMD EPYC).", "Together these used 12 vCPU-minutes."]}}